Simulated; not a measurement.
{"formula": "Y2ZrGa9", "space_group": "P4/mmm", "property": "electric field gradients and quadrupole couplings", "method": {"name": "r²SCAN", "program": "dft", "known_error": "In our tests on 74 crystals, 83 quadrupole couplings of various elements lay typically 10% from the measured ones, and within 25% four times in five, though small ones can be far off."}, "notes": ["The gradients are for atoms at rest. Vzz is the tensor's principal value of largest size. A coupling is the size of eQVzz/h, for the isotope's tabulated quadrupole moment Q (Stone, IAEA, INDC(NDS)-0833, 2021). A site's number counts its element's sites in the structure's order."], "caution": "Some of these results are doubtful; see the notes after them.", "structure": {"cell": {"a": 4.194, "c": 12.553}, "sites": [["Y", "2g", 0, 0, 0.3279], ["Zr", "1a", 0, 0, 0], ["Ga", "1c", 0.5, 0.5, 0], ["Ga", "2e", 0, 0.5, 0.5], ["Ga", "2h", 0.5, 0.5, 0.332], ["Ga", "4i", 0, 0.5, 0.1598]], "relaxed_in": "r²SCAN", "starting_structure": "a calculated one from the Alexandria database"}, "values": {"sites": {"Y": {"Vzz_1e21_V_per_m2": 1.39, "asymmetry": 0.0}, "Zr": {"Vzz_1e21_V_per_m2": -3.27, "asymmetry": 0.0, "isotope": "91Zr", "quadrupole_coupling_size_MHz": 13.9, "highest_NQR_line_MHz": 4.17}, "Ga1": {"Vzz_1e21_V_per_m2": 7.72, "asymmetry": 0.0, "Vzz_axis": "along c", "isotope": "69Ga", "quadrupole_coupling_size_MHz": 31.9, "highest_NQR_line_MHz": 15.9}, "Ga2": {"Vzz_1e21_V_per_m2": 6.68, "asymmetry": 0.08, "Vzz_axis": "at right angles to c", "isotope": "69Ga", "quadrupole_coupling_size_MHz": 27.6, "highest_NQR_line_MHz": 13.8}, "Ga3": {"Vzz_1e21_V_per_m2": 7.49, "asymmetry": 0.0, "Vzz_axis": "along c", "isotope": "69Ga", "quadrupole_coupling_size_MHz": 31.0, "highest_NQR_line_MHz": 15.5}, "Ga4": {"Vzz_1e21_V_per_m2": 8.04, "asymmetry": 0.0, "Vzz_axis": "at right angles to c", "isotope": "69Ga", "quadrupole_coupling_size_MHz": 33.3, "highest_NQR_line_MHz": 16.6}}}, "ground_state": {"method": "r²SCAN", "program": "dft", "energy_above_hull_meV_per_atom": 45, "magnetic_order": "none"}, "notes_on_the_results": {"notes": ["By Löwdin's projections, Ga1's p orbital along the axis of Vzz holds 0.58 electrons, and the two across it 0.75 each on average; Ga3's p orbital along the axis of Vzz holds 0.55 electrons, and the two across it 0.72 each on average; Ga4's p orbital along the axis of Vzz holds 0.56 electrons, and the two across it 0.74 each on average. These counts move charge from anions to cations, so they compare only between sites with like neighbours, and to about 0.03 electron. In our tests an imbalance of under 0.2 electron followed the gradient poorly.", "At Y and Zr, a coarser mesh of k-points may change the gradient by up to a quarter, or by 0.04 × 10²¹ V/m² where it is small."]}, "run_times": {"this_property": ["r²SCAN single point with electric field gradients (12 atoms, 864 k-points): 13 s on 16 vCPUs (AMD EPYC).", "r²SCAN single point with electric field gradients (12 atoms, 392 k-points): 16 s on 4 vCPUs (AMD EPYC).", "r²SCAN single point (12 atoms, 392 k-points): 34 s on 4 vCPUs (AMD EPYC).", "Together these used 6.8 vCPU-minutes."]}}